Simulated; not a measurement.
{"material": "amorphous Sr₀.₉Ga₀.₁O₁.₀₅ on GaN", "family": "amorphous insulators on GaN and silicon carbide", "design": {"channel": "GaN", "host": "Sr", "guest": "Ga", "share": 0.1, "nitrogen": 0}, "what": "one cell of amorphous Sr₀.₉Ga₀.₁O₁.₀₅", "formula": "Ga6Sr49O58", "method": "Quenched from the melt with the learned potential PET-MAD, which also gave the vibrations, and relaxed with its cell in r²SCAN (our DFT code). The gap with vibrations is from one snapshot, so its difference from the gap at rest is noisy. A gap is at Γ. It passes over one filled level for every 20 anions, and up to as many empty ones that are spread over fewer than ten atoms. Our DFT code is version 0.2.0, and VASP is version 6.6.1, in our patched build r10. PET-MAD gives forces in two ways, as the gradient of its energy and by a quicker direct prediction, which needn't agree with it. This cell was quenched with the gradient, and the glasses in the method's own check against measurements with the direct forces. The optical permittivity is from r²SCAN in VASP.", "check_against_measurements": {"summary": "Barriers for holes were compared with 18 photoemission values from three groups, mostly of simple oxides on GaN. A change of insulator within one group's values was 0.63 eV off, against 1.03 eV for predicting no change, but among the metal oxides alone it was hardly better than predicting no change. Barriers for electrons failed the same check (1.6 eV off, no better than no change), and oxynitrides, the interface's own dipole and the other properties are unchecked.", "properties": {"barrier for holes": {"bar": "missed, with an error in a change of 0.63 eV, where 0.5 was allowed and predicting no change gives 1.03", "least_change_taken_as_resolved": "0.65 eV"}}, "failed": {"barrier for electrons": "an error in a change of 1.63 eV, against a bar of 0.50 and 1.60 for predicting no change"}}, "known_limit": "Against 12 measured cases on GaN and SiC, ten of this method's conduction edges were within about 0.8 eV, as often high as low. MgO's was about 3 eV too low, and that of an oxide of Al and Ti 1.5 eV too high. So a change in the barrier for electrons between insulators was no better than predicting none.", "caveats": ["By our own rule, a cell is partly crystallised if its cations' strongest Bragg peak is over half a perfect crystal's. Glassy ones have 0.15 to 0.4 of it, and some lie between.", "The hybrid's gaps of these glasses can miss those of real films by about 2 eV either way. Silica's is 9.9 eV against a measured 8.9 (Afanas'ev and Stesmans, 2000), and MgO's barriers on GaN are 2.3 eV for holes and 0.1 for electrons, against a measured 1.2 and 2.8 (Supardan and colleagues, 2019)."], "quench_ps": 13.8, "partly_crystallised": false, "density_g_cm3": 4.328, "optical_permittivity_zz": 3.28, "gap_ev": {"r2scan": 2.421, "hse06": 3.373, "dielectric_dependent_pbe0": 4.548, "dielectric_dependent_pbe0_with_vibrations": 4.255}, "cations": {"Ga": {"anions_around": 4.0, "median_bond_angstrom": 1.858}, "Sr": {"anions_around": 5.327, "median_bond_angstrom": 2.518}}, "largest_force_left_ev_angstrom": 0.016, "structure_from_learned_potential": {"lattice_angstrom": [[12.995, 0.0, 0.0], [0.0, 12.995, 0.0], [0.0, 0.0, 12.995]], "sites_fractional": [["Sr", 0.1543, 0.3638, 0.8837], ["Sr", 0.0256, 0.1796, 0.0228], ["Sr", 0.6967, 0.8232, 0.9094], ["Ga", 0.2184, 0.2399, 0.154], ["Sr", 0.2007, 0.7476, 0.2778], ["O", 0.6789, 0.3182, 0.137], ["O", 0.326, 0.7268, 0.7309], ["O", 0.1598, 0.8452, 0.6491], ["Sr", 0.4365, 0.6311, 0.3724], ["Sr", 0.043, 0.8347, 0.8167], ["O", 0.2286, 0.9028, 0.208], ["O", 0.596, 0.6704, 0.2669], ["Sr", 0.4343, 0.0086, 0.8392], ["O", 0.1661, 0.2405, 0.2932], ["O", 0.7783, 0.1282, 0.3591], ["O", 0.6598, 0.4058, 0.8646], ["O", 0.3606, 0.2392, 0.1639], ["O", 0.7395, 0.66, 0.8283], ["O", 0.9187, 0.4278, 0.2783], ["Ga", 0.1142, 0.679, 0.0361], ["O", 0.0822, 0.4776, 0.7436], ["Sr", 0.1229, 0.1765, 0.5247], ["Ga", 0.4396, 0.4897, 0.6743], ["Sr", 0.8717, 0.9764, 0.3122], ["Sr", 0.1909, 0.4042, 0.6195], ["Sr", 0.1602, 0.0608, 0.7572], ["Sr", 0.0247, 0.5718, 0.3432], ["O", 0.3826, 0.4701, 0.3021], ["Sr", 0.1388, 0.0421, 0.279], ["Sr", 0.6343, 0.2627, 0.7518], ["O", 0.043, 0.7688, 0.38], ["Sr", 0.3406, 0.9297, 0.4968], ["Sr", 0.699, 0.6585, 0.4249], ["O", 0.8533, 0.472, 0.6601], ["O", 0.1795, 0.2399, 0.7209], ["O", 0.9142, 0.0891, 0.1468], ["O", 0.2957, 0.2898, 0.5045], ["Sr", 0.8652, 0.1283, 0.5291], ["O", 0.2983, 0.4585, 0.952], ["Sr", 0.2036, 0.9463, 0.0312], ["O", 0.8212, 0.776, 0.2948], ["Sr", 0.8356, 0.4263, 0.4775], ["O", 0.5013, 0.5617, 0.7824], ["Sr", 0.7398, 0.4691, 0.2266], ["Sr", 0.8937, 0.0666, 0.7806], ["O", 0.5143, 0.2464, 0.3562], ["O", 0.9624, 0.7041, 0.7302], ["O", 0.5058, 0.5207, 0.0892], ["O", 0.5309, 0.856, 0.8317], ["Sr", 0.3459, 0.1693, 0.3625], ["Sr", 0.4556, 0.4012, 0.8913], ["O", 0.2456, 0.9082, 0.8566], ["Sr", 0.9421, 0.323, 0.7161], ["O", 0.9656, 0.2883, 0.505], ["O", 0.9533, 0.3277, 0.9195], ["O", 0.2494, 0.6934, 0.0015], ["Sr", 0.3064, 0.5369, 0.1111], ["Sr", 0.8067, 0.782, 0.6757], ["O", 0.3293, 0.4244, 0.7359], ["Sr", 0.0572, 0.9236, 0.5164], ["O", 0.1421, 0.531, 0.4802], ["O", 0.7968, 0.1983, 0.6942], ["Sr", 0.0029, 0.4576, 0.0916], ["O", 0.4746, 0.1965, 0.8375], ["O", 0.3453, 0.9801, 0.6799], ["Sr", 0.237, 0.5882, 0.8392], ["Sr", 0.498, 0.3586, 0.2052], ["O", 0.4098, 0.5577, 0.5537], ["Sr", 0.9203, 0.944, 0.0145], ["Sr", 0.9155, 0.567, 0.8444], ["Sr", 0.3672, 0.2433, 0.6805], ["O", 0.3877, 0.6993, 0.1942], ["O", 0.1774, 0.1139, 0.1034], ["O", 0.8702, 0.8682, 0.4994], ["Sr", 0.892, 0.7025, 0.1266], ["O", 0.8169, 0.5314, 0.0572], ["O", 0.0929, 0.6179, 0.17], ["Ga", 0.5153, 0.65, 0.1506], ["Sr", 0.7417, 0.1536, 0.1802], ["Sr", 0.9689, 0.2442, 0.3162], ["Sr", 0.4065, 0.8952, 0.2194], ["O", 0.137, 0.3323, 0.0837], ["O", 0.3984, 0.9619, 0.0337], ["O", 0.9969, 0.0695, 0.3969], ["Sr", 0.235, 0.4018, 0.3722], ["O", 0.2126, 0.0398, 0.4491], ["O", 0.6719, 0.4739, 0.4055], ["O", 0.0126, 0.0611, 0.6421], ["O", 0.5264, 0.3739, 0.6474], ["O", 0.3169, 0.7596, 0.4245], ["O", 0.6065, 0.0269, 0.1877], ["Sr", 0.5941, 0.0886, 0.3698], ["Ga", 0.2771, 0.8598, 0.7277], ["Ga", 0.9049, 0.7623, 0.4116], ["Sr", 0.5099, 0.3943, 0.4614], ["O", 0.5703, 0.7366, 0.0497], ["O", 0.8839, 0.6238, 0.4548], ["O", 0.7909, 0.8362, 0.0695], ["O", 0.0361, 0.7984, 0.0231], ["O", 0.039, 0.0399, 0.8993], ["O", 0.8486, 0.9015, 0.829], ["Sr", 0.4076, 0.7874, 0.9596], ["Sr", 0.6635, 0.8375, 0.1878], ["O", 0.0633, 0.5747, 0.9552], ["Sr", 0.6446, 0.5746, 0.9598], ["Sr", 0.9963, 0.5816, 0.6094], ["Sr", 0.4743, 0.1135, 0.0813], ["Sr", 0.2473, 0.6728, 0.5615], ["Sr", 0.6814, 0.5308, 0.7032], ["Sr", 0.5111, 0.7304, 0.7], ["Sr", 0.7795, 0.3568, 0.9846], ["O", 0.6596, 0.6909, 0.5974], ["O", 0.4369, 0.0035, 0.3655]]}, "structure_after_r2scan": {"lattice_angstrom": [[13.118, -0.089, 0.129], [-0.089, 12.74, -0.515], [0.129, -0.515, 12.97]], "sites_fractional": [["Sr", 0.1252, 0.3727, 0.8795], ["Sr", 0.0314, 0.1723, 0.0476], ["Sr", 0.6906, 0.8372, 0.9263], ["Ga", 0.2312, 0.2328, 0.1521], ["Sr", 0.1834, 0.7345, 0.2831], ["O", 0.6838, 0.3214, 0.1327], ["O", 0.3237, 0.7359, 0.7446], ["O", 0.1838, 0.8464, 0.6239], ["Sr", 0.4361, 0.6243, 0.3649], ["Sr", 0.0574, 0.8774, 0.7701], ["O", 0.2083, 0.8777, 0.1893], ["O", 0.5942, 0.6318, 0.2493], ["Sr", 0.4477, 0.0237, 0.8278], ["O", 0.1713, 0.234, 0.289], ["O", 0.7864, 0.1575, 0.3944], ["O", 0.6694, 0.4191, 0.8625], ["O", 0.3692, 0.2273, 0.1702], ["O", 0.7563, 0.6704, 0.8525], ["O", 0.9128, 0.404, 0.2814], ["Ga", 0.1157, 0.6701, 0.0403], ["O", 0.0448, 0.4874, 0.7442], ["Sr", 0.1317, 0.1632, 0.5404], ["Ga", 0.4376, 0.5332, 0.6689], ["Sr", 0.8595, 0.9832, 0.3087], ["Sr", 0.1454, 0.407, 0.6056], ["Sr", 0.158, 0.1002, 0.7941], ["Sr", 0.0054, 0.5645, 0.3491], ["O", 0.397, 0.4465, 0.3302], ["Sr", 0.1348, 0.0306, 0.2684], ["Sr", 0.633, 0.2786, 0.7274], ["O", 0.0104, 0.7793, 0.3521], ["Sr", 0.352, 0.9218, 0.4695], ["Sr", 0.6862, 0.643, 0.4452], ["O", 0.8165, 0.4562, 0.6336], ["O", 0.1693, 0.2616, 0.7209], ["O", 0.9252, 0.0895, 0.1713], ["O", 0.2834, 0.2869, 0.506], ["Sr", 0.8769, 0.0954, 0.5487], ["O", 0.2985, 0.4417, 0.8963], ["Sr", 0.2182, 0.9329, 0.0126], ["O", 0.787, 0.7915, 0.3205], ["Sr", 0.8047, 0.3612, 0.4692], ["O", 0.4921, 0.5961, 0.7905], ["Sr", 0.7405, 0.4752, 0.2335], ["Sr", 0.8961, 0.0974, 0.8143], ["O", 0.5229, 0.2283, 0.3498], ["O", 0.9639, 0.7277, 0.7256], ["O", 0.491, 0.4941, 0.065], ["O", 0.5443, 0.869, 0.8322], ["Sr", 0.345, 0.1665, 0.361], ["Sr", 0.4778, 0.4189, 0.8853], ["O", 0.2616, 0.9558, 0.8258], ["Sr", 0.9188, 0.3375, 0.7118], ["O", 0.987, 0.2894, 0.5281], ["O", 0.9481, 0.2845, 0.9254], ["O", 0.2469, 0.6989, 0.997], ["Sr", 0.2863, 0.508, 0.0731], ["Sr", 0.8087, 0.8149, 0.6902], ["O", 0.2999, 0.4976, 0.664], ["Sr", 0.0696, 0.9149, 0.5017], ["O", 0.1263, 0.5384, 0.4751], ["O", 0.7954, 0.1911, 0.6984], ["Sr", 0.0011, 0.446, 0.1006], ["O", 0.4753, 0.214, 0.7955], ["O", 0.4078, 0.9293, 0.6482], ["Sr", 0.2278, 0.5912, 0.8226], ["Sr", 0.5031, 0.354, 0.2018], ["O", 0.4596, 0.6026, 0.5493], ["Sr", 0.9202, 0.9275, 0.0161], ["Sr", 0.9366, 0.626, 0.8729], ["Sr", 0.3501, 0.3013, 0.689], ["O", 0.3705, 0.6534, 0.1925], ["O", 0.1866, 0.1029, 0.0977], ["O", 0.8744, 0.8898, 0.5195], ["Sr", 0.9007, 0.71, 0.1606], ["O", 0.8334, 0.5314, 0.0719], ["O", 0.0832, 0.6116, 0.1719], ["Ga", 0.5003, 0.6229, 0.1405], ["Sr", 0.7581, 0.1801, 0.2095], ["Sr", 0.9855, 0.2351, 0.3393], ["Sr", 0.3821, 0.845, 0.1856], ["O", 0.1613, 0.3373, 0.0885], ["O", 0.4054, 0.9422, 0.035], ["O", 0.0019, 0.0604, 0.4056], ["Sr", 0.2348, 0.3999, 0.374], ["O", 0.2208, 0.0311, 0.435], ["O", 0.6692, 0.4563, 0.404], ["O", 0.0258, 0.0431, 0.6694], ["O", 0.5123, 0.4048, 0.6569], ["O", 0.3075, 0.7488, 0.4145], ["O", 0.6601, 0.0234, 0.2151], ["Sr", 0.603, 0.0785, 0.3849], ["Ga", 0.2945, 0.8689, 0.7094], ["Ga", 0.8835, 0.7775, 0.4209], ["Sr", 0.5079, 0.3917, 0.4636], ["O", 0.5508, 0.7267, 0.0578], ["O", 0.8707, 0.6386, 0.454], ["O", 0.7898, 0.8196, 0.0857], ["O", 0.0167, 0.7647, 0.0122], ["O", 0.0422, 0.0302, 0.9158], ["O", 0.8317, 0.9327, 0.8527], ["Sr", 0.4242, 0.7604, 0.9207], ["Sr", 0.6545, 0.8252, 0.2022], ["O", 0.0854, 0.5441, 0.964], ["Sr", 0.6761, 0.5856, 0.9853], ["Sr", 0.9568, 0.5807, 0.6081], ["Sr", 0.4857, 0.0735, 0.1486], ["Sr", 0.256, 0.6636, 0.5645], ["Sr", 0.6772, 0.5546, 0.7186], ["Sr", 0.5122, 0.767, 0.6748], ["Sr", 0.7786, 0.3513, 0.979], ["O", 0.6771, 0.711, 0.6158], ["O", 0.4456, 0.9876, 0.315]]}, "run_times": ["r²SCAN and HSE06 on the channel's crystal in our DFT code (4 atoms): 11 s on 16 vCPUs (Intel Xeon).", "melt and quench of the insulator on the channel with PET-MAD, 10 runs (290 atoms): 1,496 to 3,274 s each on 16 vCPUs (AMD EPYC).", "r²SCAN relaxation of the stack in our DFT code, 10 runs (380 atoms): 614 to 1,552 s each on 16 vCPUs (Intel Xeon).", "melt, quench and vibrations of the glass with PET-MAD, on its energy's gradient, 6 runs (113 atoms): 4,533 to 4,594 s each on 4 vCPUs (AMD EPYC).", "r²SCAN relaxation of the glass in our DFT code, 6 runs (113 atoms): 132 to 461 s each on 16 vCPUs (AMD EPYC).", "levels of the glass in our DFT code, once with HSE06 and twice with dielectric-dependent PBE0, 6 runs (113 atoms): 362 to 611 s each on 16 vCPUs (AMD EPYC)."]}